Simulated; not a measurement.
{"what": "The passage of one Al atom through monolayer 1H-MoTe₂ with two Te vacancies, one in each face and as close as they can be.", "series": ["Metals through monolayer 1H-MoTe₂ with two Te vacancies, one in each face and as close as they can be (the metal changes)", "Al through openings in monolayer 1H-MoTe₂ (the opening changes)", "Al through sheets with two chalcogen vacancies, one in each face and as close as they can be (the sheet changes)"], "method": "Plane-wave PAW DFT in our DFT code, with a smooth cutoff about 450 eV, Gaussian smearing of 0.01 eV, a dipole correction and a search for lower electronic states at each minimum and top. Structures, and every value that names no other method, are from r²SCAN+rVV10 on Γ alone, at its own lattice constant. The values of HSE06+rVV10, rev-vdW-DF2, RPBE are single points at those structures, and not their own minima or saddles. HSE06's rVV10 has our DFT code's own fitted damping. RPBE has no dispersion. Each value under energies includes the change that r²SCAN+rVV10 gave on a Γ-centred 3×3 k-mesh. The periodic cell is neutral, with one guest, and the sheet free-standing, with no substrate, metal film or field. Energies are static, with no zero-point or thermal terms, and with collinear spin and no spin–orbit coupling.", "search": "The learned potential PET-MAD-S 1.6 proposed the structures: it dropped the atom on up to ten spots of each face (or of one, where they're alike) and put it at 16 random places in the sheet, all within 2.6 Å of the defect's middle, and relaxed 14 ways through, of which 3 had their minima relaxed in DFT. The minima and tops given here were then relaxed in r²SCAN+rVV10, with every atom free and the cell fixed, the tops by a climbing elastic band. The atom was also dropped into the widest channel, and straight over the potential's best landing, in r²SCAN+rVV10 itself. The path is the lowest over all those hops, which may be joined through copies by symmetry. Hops that looked far lower than the highest weren't climbed. No search was made for a path on which one of the sheet's atoms goes on in the guest's place, so a lower route may exist. Bands were split at their relaxed dips, which then count as stops. The landings and the path were chosen on the coarser k-mesh. In choosing the deepest minimum, one more within 0.15 eV of the lowest was also compared on the finer one.", "lab_check": "The barriers are unchecked, as we found no measured one for a metal's passage through a known opening. Against related measurements, mostly on supported sheets or bulk crystals, r²SCAN+rVV10 missed two of our marks. Taking a top under the free atom's energy plus 0.3 eV as passable, it gave 4 of 5 reported outcomes (3 of them inferred with DFT's help), but not the only one that was blocked, Au at bilayer silica. For K on graphene it gave a binding 46% (0.46 eV) stronger, and a height just over 7% lower, than those on graphite, against marks of 25% and 7%. It met our marks on 6 bond lengths in graphene's holes (1.2% off on average; 4 are EXAFS fits of N-doped carbon powders) and on adatoms' sites and magnetism (5 of 6 right, but not Co's site).", "known_errors": "The search can miss a lower path or minimum. A second one, with other random starts and twice the effort, moved 5 of 58 random cases' barriers by over 0.1 eV: one down by 0.4 eV (53%), and four up by 8 to 14%. Another learned potential led DFT to a barrier over 0.1 eV lower in 2 of 27 (by 4 to 5%), and to such a deeper minimum in 1 of 28 (by 7% of its binding). Cells about twice as large moved 10 barriers by 0.05 eV on average (1.5% of their mean, but 45% of the smallest), and their binding energies by up to 7%, though the cases that depend most on the k-mesh weren't among them. In 4 cases VASP, on the same structures, differed by up to 0.02 eV in the barrier (at most 8%) and up to 0.13 eV in the binding energy (29% of that one).", "definitions": "A minimum counts if the guest has pulled none of the sheet's atoms from its place and lies within 3.4 Å of the defect's axis, or else only where no other was found. A landing is the lowest such one that an atom dropped from that side relaxed into, which can lie within the sheet, or at which the proposed paths stopped at over 2.3 Å from the middle on that side, if the way from there has the same top. A barrier is the path's top over that landing, so it leaves out the energy to get away again afterwards. The binding energy is the free atom's and the empty sheet's, less that of the deepest minimum that counts, which needn't lie on the path. A height is over the sheet's middle plane, as that lies about the atom. The solid metal is fcc Al. Where the atom slides on from such a landing, over humps of under 0.1 eV, to a minimum that still lies over 0.2 Å on its side, that is the landing instead.", "doubts": ["Some of these results are doubtful; see the notes after them."], "empty_sheet": {"cell": "Mo21Te40", "unstrained_lattice_constant_A": 3.54, "faces_are_alike": true, "widest_straight_channel_radius_to_the_nuclei_A": 1.87, "cell_moment_muB": {"r²SCAN+rVV10": 0.0, "HSE06+rVV10": 0.0, "rev-vdW-DF2": 0.0, "RPBE": 0.0}, "highest_filled_and_lowest_empty_level_from_the_upper_vacuum_eV": {"r²SCAN+rVV10": [-5.1, -4.03], "HSE06+rVV10": [-5.35, -3.89]}, "about": "This is the lowest form that was found from starts near the plain cut. One whose atoms have hopped to other sites could be lower.", "largest_move_as_the_opening_relaxed_A": 0.45}, "free_atom_moment_muB": {"r²SCAN+rVV10": 1.0, "HSE06+rVV10": 1.0, "rev-vdW-DF2": 1.0, "RPBE": 1.0}, "outcome": "From above the atom can stop at a height of 2.0 Å, but a way that never rises more than 0.1 eV above that leads on to a minimum that is 0.15 eV lower, in r²SCAN+rVV10 on the coarser k-mesh. So that minimum is taken as the landing. A trap lies on the path, out of which the atom has to climb about 1.0 eV in r²SCAN+rVV10, more than the barrier from above. In r²SCAN+rVV10 the opening holds the atom 2.1 eV more tightly than the perfect sheet does, so getting away costs more than passing. In its deepest minimum the guest has taken the site of one Mo, which it has pushed 2.0 Å away. That minimum still counts, as that atom keeps at least half of its bonds.", "energies": {"barrier_from_above_eV": {"r²SCAN+rVV10": 0.35, "HSE06+rVV10": 0.26, "rev-vdW-DF2": 0.37, "RPBE": 0.36}, "binding_energy_eV": {"r²SCAN+rVV10": 3.58, "HSE06+rVV10": 4.31, "rev-vdW-DF2": 3.14, "RPBE": 2.66}, "top_over_the_free_atom_eV": {"r²SCAN+rVV10": -2.55, "HSE06+rVV10": -3.06, "rev-vdW-DF2": -2.19, "RPBE": -1.77}, "top_over_the_deepest_minimum_eV": {"r²SCAN+rVV10": 1.03, "HSE06+rVV10": 1.24, "rev-vdW-DF2": 0.95, "RPBE": 0.89}, "deepest_minimum_over_the_solid_metal_eV": {"r²SCAN+rVV10": 0.15}, "top_over_the_solid_metal_eV": {"r²SCAN+rVV10": 1.18}, "deepest_minimum_over_an_adatom_on_the_perfect_sheet_eV": {"r²SCAN+rVV10": -2.12, "HSE06+rVV10": -2.56, "rev-vdW-DF2": -1.81, "RPBE": -1.73}, "top_over_an_adatom_on_the_perfect_sheet_eV": {"r²SCAN+rVV10": -1.09, "HSE06+rVV10": -1.31, "rev-vdW-DF2": -0.87, "RPBE": -0.84}}, "agreement": {"barrier_from_above": "The 4 functionals span 0.11 eV (31% of r²SCAN+rVV10's value), and agree on the sign.", "binding_energy": "The 4 functionals span 1.65 eV (46% of r²SCAN+rVV10's value), and agree on the sign.", "top_over_the_free_atom": "The 4 functionals span 1.29 eV (51% of r²SCAN+rVV10's value), and agree on the sign."}, "landing_from_above": {"height_A": 1.4, "nearest_neighbours_A": {"Mo": [2.45, 2.52, 2.52]}, "guest_hirshfeld_moment_muB": 0.09, "guest_bader_charge_e": 1.13, "sheet_bonds_opened": ["Mo–Mo from 2.76 to 3.70 Å", "Mo–Mo from 2.76 to 3.71 Å", "Mo–Mo from 2.76 to 3.34 Å"], "largest_move_of_a_sheet_atom_A": 0.62, "cell_moment_muB": {"r²SCAN+rVV10": 1.0, "HSE06+rVV10": 1.0, "rev-vdW-DF2": 1.0, "RPBE": 1.0}, "highest_filled_and_lowest_empty_level_from_the_upper_vacuum_eV": {"r²SCAN+rVV10": [-4.97, -4.33], "HSE06+rVV10": [-5.22, -4.2]}}, "deepest_minimum": {"height_A": -0.0, "nearest_neighbours_A": {"Mo": [2.55, 2.62, 2.73]}, "guest_hirshfeld_moment_muB": 0.05, "guest_bader_charge_e": 1.15, "sheet_bonds_opened": ["Mo–Mo from 2.76 to 4.89 Å", "Mo–Mo from 2.76 to 5.11 Å"], "sheet_bonds_made": ["Mo–Mo from 3.86 to 2.60 Å", "Mo–Mo from 3.86 to 2.65 Å", "Mo–Te from 4.87 to 2.89 Å", "Mo–Te from 4.87 to 2.89 Å"], "largest_move_of_a_sheet_atom_A": 2.05, "cell_moment_muB": {"r²SCAN+rVV10": 1.0, "HSE06+rVV10": 1.0, "rev-vdW-DF2": 1.0, "RPBE": 1.0}, "highest_filled_and_lowest_empty_level_from_the_upper_vacuum_eV": {"r²SCAN+rVV10": [-4.85, -4.3], "HSE06+rVV10": [-5.15, -4.17]}}, "top_of_the_path": {"height_A": 0.56, "nearest_neighbours_A": {"Mo": [2.45, 2.49, 2.62]}, "guest_hirshfeld_moment_muB": 0.02, "guest_bader_charge_e": 1.22, "sheet_bonds_opened": ["Mo–Mo from 2.76 to 4.75 Å", "Mo–Mo from 2.76 to 4.48 Å"], "sheet_bonds_made": ["Mo–Mo from 3.86 to 2.85 Å"], "largest_move_of_a_sheet_atom_A": 1.49, "cell_moment_muB": {"r²SCAN+rVV10": 1.0, "HSE06+rVV10": 1.0, "rev-vdW-DF2": 1.0, "RPBE": 1.0}, "highest_filled_and_lowest_empty_level_from_the_upper_vacuum_eV": {"r²SCAN+rVV10": [-4.95, -4.48], "HSE06+rVV10": [-5.23, -4.42]}, "energy_of_bending_the_sheet_alone_eV": 2.59}, "path": {"about": "From above to below, in r²SCAN+rVV10, without the finer mesh. Energies count from the landing from above, and the images' include the smearing's entropy.", "steps": [{"minimum_eV": 0.0, "height_A": 1.4, "nearest_neighbours_A": {"Mo": [2.45, 2.52, 2.52]}}, {"hop": "climbed", "top_eV": 0.29, "images_height_A": [1.4, 1.4, 1.46, 1.05, 0.56, -0.0], "images_eV": [0.0, 0.0, 0.0, 0.12, 0.29, -0.72], "images_cell_moment_muB": [1.0, 1.0, 1.0, 1.0, 1.0, 1.0]}, {"minimum_eV": -0.72, "height_A": -0.0, "nearest_neighbours_A": {"Mo": [2.55, 2.61, 2.74]}}, {"hop": "a copy of another by symmetry", "top_eV": 0.29, "images_height_A": [0.0, -0.56, -1.05, -1.46, -1.4, -1.4], "images_eV": [-0.72, 0.29, 0.12, 0.0, 0.0, 0.0], "images_cell_moment_muB": [1.0, 1.0, 1.0, 1.0, 1.0, 1.0]}, {"minimum_eV": 0.0, "height_A": -1.4, "nearest_neighbours_A": {"Mo": [2.45, 2.52, 2.52]}}], "crosses_this_far_from_the_axis_A": 1.1}, "structures": {"about": "Cartesian positions in Å, from r²SCAN+rVV10, of the guest and of 24 of the sheet's atoms about its way.", "cell": [[15.928, 3.065, 0.0], [-10.619, 12.261, 0.0], [0.0, 0.0, 18.0]], "empty": ["Mo -1.38 0.81 0.00", "Mo -3.51 4.02 0.00", "Te -1.70 2.90 1.77", "Te -1.70 2.90 -1.77", "Mo 3.48 -2.01 0.00", "Mo 1.39 0.79 0.00", "Te 3.36 0.02 1.77", "Te 3.36 0.02 -1.77", "Mo 0.00 4.02 0.00", "Te 1.70 2.88 1.77", "Te 1.70 2.88 -1.77", "Mo 5.24 1.03 0.00", "Mo 3.51 4.01 0.00", "Mo -1.73 -5.05 0.00", "Mo -3.48 -2.01 0.00", "Te -1.66 -2.92 1.77", "Te -1.66 -2.92 -1.77", "Mo -5.23 1.04 0.00", "Te -3.35 0.03 1.77", "Te -3.35 0.03 -1.77", "Mo 1.72 -5.05 0.00", "Mo -0.01 -1.60 0.00", "Te 1.65 -2.91 1.77", "Te 1.65 -2.91 -1.77"], "landing_from_above": ["Al -0.17 0.09 1.42", "Mo -1.91 1.11 0.04", "Mo -3.49 4.11 -0.01", "Te -1.80 3.07 1.87", "Te -1.76 3.05 -1.84", "Mo 3.48 -2.01 0.01", "Mo 1.78 0.89 0.03", "Te 3.52 -0.02 1.85", "Te 3.49 -0.03 -1.84", "Mo -0.03 3.97 0.02", "Te 1.73 2.95 1.82", "Te 1.71 2.93 -1.79", "Mo 5.29 0.96 -0.01", "Mo 3.47 4.06 0.00", "Mo -1.78 -5.04 0.00", "Mo -3.45 -1.95 0.02", "Te -1.69 -2.98 1.82", "Te -1.69 -2.95 -1.79", "Mo -5.31 0.97 -0.01", "Te -3.55 0.03 1.87", "Te -3.52 0.01 -1.83", "Mo 1.80 -5.06 -0.01", "Mo 0.11 -1.99 0.03", "Te 1.77 -3.04 1.84", "Te 1.77 -3.01 -1.83"], "deepest_minimum": ["Al -1.11 0.22 0.00", "Mo -3.08 1.93 0.00", "Mo -3.40 4.52 0.00", "Te -1.74 3.31 1.88", "Te -1.74 3.31 -1.88", "Mo 3.54 -2.08 0.00", "Mo 1.60 0.53 0.00", "Te 3.43 -0.09 1.84", "Te 3.43 -0.09 -1.84", "Mo 0.00 4.13 0.00", "Te 1.63 2.78 1.73", "Te 1.63 2.78 -1.73", "Mo 5.22 0.95 0.00", "Mo 3.46 3.96 0.00", "Mo -1.68 -5.09 0.00", "Mo -3.38 -2.11 0.00", "Te -1.56 -3.01 1.79", "Te -1.56 -3.01 -1.79", "Mo -5.45 0.75 0.00", "Te -3.49 -0.07 1.81", "Te -3.49 -0.07 -1.81", "Mo 1.83 -5.14 0.00", "Mo 0.25 -1.94 0.00", "Te 1.81 -3.08 1.84", "Te 1.81 -3.08 -1.84"], "top_of_the_path": ["Al -0.47 0.68 0.56", "Mo -2.71 1.46 -0.04", "Mo -3.41 4.28 0.00", "Te -1.83 3.13 1.93", "Te -1.81 3.13 -1.96", "Mo 3.61 -2.04 0.02", "Mo 1.97 0.63 0.03", "Te 3.65 -0.10 1.91", "Te 3.62 -0.11 -1.90", "Mo -0.08 3.88 0.01", "Te 1.71 2.78 1.78", "Te 1.69 2.76 -1.75", "Mo 5.33 0.92 0.00", "Mo 3.43 4.00 0.00", "Mo -1.73 -4.98 0.01", "Mo -3.48 -1.88 -0.02", "Te -1.56 -2.80 1.73", "Te -1.54 -2.80 -1.70", "Mo -5.48 0.81 -0.02", "Te -3.74 -0.04 1.93", "Te -3.72 -0.05 -1.99", "Mo 1.81 -5.02 0.01", "Mo 0.42 -1.74 0.04", "Te 1.85 -2.99 1.87", "Te 1.84 -2.96 -1.84"]}, "notes_on_the_results": {"doubts": ["The finer k-mesh moved r²SCAN+rVV10's barrier from 0.29 to 0.35 eV, so it probably depends on the cell's size too."]}, "run_times": ["relaxation with r²SCAN+rVV10 in our DFT code (3 atoms): 9 s on 8 vCPUs (AMD EPYC).", "starting structures, relaxed by the learned potential PET-MAD-S 1.6 (61 atoms): 36 s on 4 vCPUs (AMD EPYC).", "r²SCAN+rVV10 relaxations in our DFT code, with searches for lower electronic states, 21 runs (61 to 62 atoms): 117 to 460 s each on 16 vCPUs (AMD EPYC).", "a search for resting places and paths, by the learned potential PET-MAD-S 1.6 (62 atoms): 748 s on 8 vCPUs (AMD EPYC).", "r²SCAN+rVV10 climbing elastic band in our DFT code, with a search for lower electronic states at its top, 5 runs (62 atoms): 1,467 to 6,047 s each on 16 vCPUs (AMD EPYC).", "single points in our DFT code, with searches for lower electronic states, by r²SCAN+rVV10, rev-vdW-DF2, RPBE, 6 runs (1 to 62 atoms): 148 to 1,569 s each on 16 vCPUs (AMD EPYC, Intel Xeon).", "HSE06+rVV10 single point in our DFT code, started from r²SCAN+rVV10's, with searches for lower electronic states (62 atoms): 82 s on one H100.", "HSE06+rVV10 single point in our DFT code, started from r²SCAN+rVV10's, with searches for lower electronic states, 4 runs (1 to 62 atoms): 21 to 97 s each on one H200.", "single points in our DFT code, with searches for lower electronic states, by r²SCAN+rVV10 (61 atoms): 1,087 s on 16 vCPUs (AMD EPYC).", "r²SCAN+rVV10 relaxation of the solid metal in our DFT code (1 atoms): 6 s on 8 vCPUs (AMD EPYC)."]}